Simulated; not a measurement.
{"formula": "Bi2(SO4)(TeO3)2", "space_group": "C2/c", "property": "orbital make-up of the electronic states", "method": {"name": "r²SCAN, with Löwdin's projections of the states", "program": "our DFT code", "known_error": "In our tests on 61 crystals, our DFT code and VASP agreed within 0.05 eV on a centre and 1 point on a share nine times in ten, but another choice of orbitals often changes a share by 10 to 60% of itself, and typically moves a centre by 0.1 eV, or by 0.3 for an early metal's d and 0.7 for a metal's p."}, "notes": ["Our DFT code projects the states on free atoms' orbitals, made orthogonal by Löwdin's method, and our own script averages over energy, so counts and shares are approximate.", "A shell's centre is the mean energy of the middle 80% of its filled states, over all its element's atoms, and its marks are the means around their 10% and 90% points. Its count includes its share of the bonds, so a formally empty shell has one too.", "What a shell has below the lowest energy that is counted, as in the 2s bands of N, O and F, is left out, so its count can be short.", "Energies are from the valence-band top, and states are counted down to −12 eV, or −17 for Bi 6s and Te 5s. A shell may have gaps between its marks, so its centre is a mean and needn't be a level. Weight in a distant band can pull a mark far out, and the centre too.", "The shares of the highest filled and the lowest empty state are means over any states that are degenerate with them. Those within 0.3 eV can differ, since a flatter band nearby can outweigh that state.", "The rest of the states lies in shells that aren't named, such as most elements' outer s, or in no orbital, as between the atoms.", "These states are calculated without spin–orbit coupling, which would split Bi 6p and Te 5p.", "The remaining notes are on the crystal's structure and ground state.", "With spin–orbit coupling a gap in r²SCAN is usually too narrow, so it needn't be nearer the real one than the gap without."], "structure": {"cell": {"a": 15.829, "b": 7.563, "c": 8.117, "beta": 112.79}, "sites": [["Bi", "8f", 0.1814, 0.1479, 0.1436], ["Te", "8f", 0.1139, 0.4263, 0.4647], ["S", "4e", 0, 0.8979, 0.25], ["O", "8f", 0.0128, 0.214, 0.9083], ["O", "8f", 0.0833, 0.0093, 0.2988], ["O", "8f", 0.1244, 0.3703, 0.2461], ["O", "8f", 0.1957, 0.2665, 0.6218], ["O", "8f", 0.2013, 0.3879, 0.0056]], "relaxed_in": "r²SCAN", "starting_structure": "a calculated one from the Materials Cloud three-dimensional crystals database, as copied in the data set Massive Atomic Diversity"}, "values": {"filled_shells": {"Bi 6s": {"electrons_per_atom": 1.8, "centre_eV": -7.77, "lower_mark_eV": -10.5, "upper_mark_eV": -1.0}, "Bi 6p": {"electrons_per_atom": 1.2, "centre_eV": -3.66, "lower_mark_eV": -6.9, "upper_mark_eV": -1.1}, "Te 5s": {"electrons_per_atom": 1.4, "centre_eV": -7.74, "lower_mark_eV": -10.5, "upper_mark_eV": -0.7}, "Te 5p": {"electrons_per_atom": 1.9, "centre_eV": -3.86, "lower_mark_eV": -6.1, "upper_mark_eV": -1.0}, "S 3p": {"electrons_per_atom": 1.2, "centre_eV": -6.13, "lower_mark_eV": -6.5, "upper_mark_eV": -3.8}, "O 2p": {"electrons_per_atom": 5.0, "centre_eV": -2.59, "lower_mark_eV": -6.6, "upper_mark_eV": -0.5}}, "shares_within_0.3_eV_of_the_valence_band_top_percent": {"O 2p": 81, "Te 5s": 7, "Te 5p": 6, "Bi 6s": 3, "Bi 6p": 2, "the rest": 2}, "shares_within_0.3_eV_of_the_conduction_band_bottom_percent": {"Te 5p": 49, "Bi 6p": 19, "O 2p": 15, "Te 5s": 1, "the rest": 16}, "shares_of_the_highest_filled_state_percent": {"O 2p": 79, "Te 5s": 9, "Te 5p": 9, "Bi 6s": 1, "the rest": 2}, "shares_of_the_lowest_empty_state_percent": {"Te 5p": 53, "O 2p": 15, "Bi 6p": 15, "the rest": 16}}, "ground_state": {"method": "r²SCAN", "program": "our DFT code", "energy_above_hull_meV_per_atom": 0, "magnetic_order": "none"}, "notes_on_the_results": {"notes": ["The remaining notes are on the crystal's structure and ground state.", "Without spin–orbit coupling, a wide gap in r²SCAN of an oxide of Bi is typically within about 10% of the measured edge of absorption."]}, "run_times": {"this_property": ["Our DFT code, r²SCAN single point with density of states (30 atoms, 4×4×4 k-mesh, 648-point k-mesh for the density of states): 87 s on 16 vCPUs (AMD EPYC)."]}}